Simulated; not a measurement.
{"formula": "Tl2AcPuO6", "space_group": "C2/m", "property": "altermagnetism and spin splitting", "method": {"name": "r²SCAN+U (U = 1 eV on Pu)", "program": "dft", "known_error": "Its classing of a given order agreed with a second analysis for all 137 antiferromagnets in our tests, so it is as sure as the calculated order and structure."}, "notes": ["These values belong to the calculated collinear order, which may well not be the real one, and another order would have others.", "In the calculated order, spins are opposed in all of the Pu–Pu pairs at 6.23 Å and in none at 6.25 Å. The real crystal's pattern can be another.", "The values leave out spin–orbit coupling.", "The remaining notes are on the crystal's structure and ground state.", "The moments on plutonium are the spins alone, without the orbital moment, which opposes the spin and is usually as large or larger. The real moments on plutonium, and their order, may be quite different, or they may vanish.", "With spin–orbit coupling a gap in r²SCAN+U is usually too narrow, so it needn't be nearer the real one than the gap without.", "r²SCAN+U can choose the wrong magnetic order, or give one to a crystal that really has none."], "values": {"is_altermagnet": false, "largest_spin_moment_within_a_sphere_μB": 1.27}, "structure": {"cell": {"a": 10.766, "b": 6.254, "c": 6.374, "beta": 124.75}, "sites": [["Tl", "4i", 0.2457, 0, 0.732], ["Ac", "2a", 0, 0, 0], ["Pu", "2d", 0, 0.5, 0.5], ["O", "4i", 0.2797, 0, 0.2268], ["O", "8j", 0.0339, 0.2717, 0.313]], "relaxed_in": "r²SCAN+U (U = 1 eV on Pu)", "starting_structure": "a calculated one from the Alexandria database"}, "ground_state": {"method": "r²SCAN+U", "program": "dft", "energy_above_hull_meV_per_atom": 160, "magnetic_order": "antiferromagnetic"}, "notes_on_the_results": {"notes": ["It isn't an altermagnet, since a translation takes one spin's atoms to the other's, which makes the two spins' bands the same at every k-point. None of the orders that were searched is one.", "The remaining notes are on the crystal's structure and ground state.", "The crystal's relaxation began in space group P2_1/c with 20 atoms in the primitive cell, and ended within 0.03 Å of the higher symmetry of space group C2/m."]}}